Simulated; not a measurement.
{"formula": "SrCa5O6", "space_group": "C2/m", "property": "point defect", "of": {"defect": "La on Ca's site", "site": ["Ca", "4h", 0, 0.1683, 0.5]}, "method": {"name": "DD-RSH-CAM supercell at one k-point, with the atoms held where r²SCAN left them after a search in PBEsol, and corrected for its size", "program": "VASP 6.6.1, with our DFT code for the band gap and the permittivities, and pydefect 0.10.1 for the correction", "known_error": "Seventeen donors' levels were 0.19 eV from measured ones on average, but the six deeper than 0.1 eV were 0.4 off and the worst 1.7."}, "notes": ["Charges from +1 to −1 were calculated, in a supercell of 60 atoms whose images lie 9.7 Å apart. There, at one mean-value k-point, away from Γ, VASP relaxed twelve defect structures with PBEsol, and then, with r²SCAN, the best at each charge that the defect held. A relaxation stops, often at its first step in the second functional, once it is predicted to gain under 4 meV more in the first or 8 meV in the second, and that gain is counted. One that runs out of steps may have up to 50 meV left. The size correction (after Kumagai and Oba) uses a static permittivity of 15.3 to 15.6 by axis. Of three sites it is on the one that is lowest at a charge of +1, by 0.01 and 0.04 eV in PBEsol. Its other charges were started only there, and on another site its levels may differ.", "The remaining notes are on the crystal's structure and ground state.", "The gap in r²SCAN is typically 20 to 30% too narrow, by our tests."], "caution": "Some of these results are doubtful; see the notes after them.", "values": {"stable_charges": null, "transition_levels": null}, "structure": {"cell": {"a": 5.954, "b": 10.314, "c": 5.949, "beta": 109.48}, "sites": [["Sr", "2a", 0, 0, 0], ["Ca", "2d", 0, 0.5, 0.5], ["Ca", "4g", 0, 0.3334, 0], ["Ca", "4h", 0, 0.1683, 0.5], ["O", "4i", 0.2582, 0, 0.7435], ["O", "8j", 0.2433, 0.3281, 0.7462]], "relaxed_in": "r²SCAN", "starting_structure": "a calculated one from the Alexandria database"}, "ground_state": {"method": "r²SCAN", "program": "our DFT code", "energy_above_hull_meV_per_atom": 19, "magnetic_order": "none"}, "notes_on_the_results": {"notes": ["VASP then ran DD-RSH-CAM on two of the defect's structures and on the perfect cell, with the atoms held. Those are the states that were stable in r²SCAN or might become so, with any other spin that lay lowest in PBEsol but that neither of the two could hold, and the hybrid hasn't tested any other charge. The valence-band top is the perfect cell's highest level, moved by r²SCAN's step from its k-point to the true top, and the gap of 6.9 eV is DD-RSH-CAM's by our DFT code. DD-RSH-CAM's share of exact exchange falls from 100% at short range to 28% at long range, which is the inverse of the crystal's electronic permittivity, and is half way between at 0.3 Å.", "Its levels in DD-RSH-CAM aren't settled, since at a charge of 0 a carrier has a wide orbital, which in so small a cell gains up to 0.5 eV too much by exchange with itself.", "Counting from the valence-band top, the study from r²SCAN's energies, in HSE06's gap of 5.2 eV, has (+1/0) shallow, about 0.032 eV from the conduction-band bottom by a hydrogen-like model.", "These further numbers aren't settled. By DD-RSH-CAM's own states, at +1 and 0, (+1/0) lies 0.58 eV below the conduction-band bottom. The energy of so spread an electron depends on the cell. At its one k-point, the perfect crystal's lowest empty level lies 0.35 eV above the conduction-band bottom, and the electron gains up to 0.53 eV by exchange with itself."]}, "run_times": {"this_property": ["Our DFT code, r²SCAN DFPT permittivity and Born charges with their ground state (12 atoms, 60 k-points, further k-points of its own for the field's response): 12 s on 16 vCPUs (AMD EPYC).", "Our DFT code, RPA@r²SCAN dielectric matrix at one q-point with its ground state (12 atoms, 3 k-points, 718 empty bands, 150 eV screening cutoff): 13 s on 16 vCPUs (AMD EPYC).", "Our DFT code, DD-RSH-CAM single point (12 atoms, 36 k-points): 33 s on 16 vCPUs (AMD EPYC).", "Our DFT code, DD-RSH-CAM's screened stand-in single point with band energies (12 atoms, 36 k-points, bands at 1 k-point): 40 s on 16 vCPUs (AMD EPYC).", "Our DFT code, r²SCAN single point (12 atoms, 60 k-points): 9 s on 4 vCPUs (AMD EPYC).", "Our DFT code, HSE06 single point with band energies (12 atoms, 36 k-points, bands at 1 k-point): 34 s on 16 vCPUs (AMD EPYC).", "Our DFT code, r²SCAN single point with band energies (12 atoms, 5×5×5 k-mesh, bands at 4 k-points): 13 s on 4 vCPUs (AMD EPYC).", "Our DFT code, r²SCAN DFPT Γ-point phonons, permittivity and Born charges with their ground state (12 atoms, 60 k-points, further k-points of its own for the field's response): 26 s on 16 vCPUs (AMD EPYC).", "pydefect, finite-size charge corrections, 12 runs: 2 to 3 s each on 4 vCPUs (AMD EPYC), summing to 33 s.", "Its runs, timed or not, include those on the perfect crystal, and the semilocal search for the defect's structures."]}}